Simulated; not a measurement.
{"formula": "Sr2Ca2Sb2O", "space_group": "I4/mmm", "property": "Bader charges", "method": {"name": "r²SCAN+rVV10, with Bader's analysis of the density", "program": "our DFT code", "known_error": "In our tests on over 100 crystals, our DFT code's and VASP's mean charges of an element differed by 0.01 e in the median, and by about 0.3 e at most, in perchlorates, where our DFT code's match a calculation with all the electrons."}, "notes": ["A Bader charge is not an oxidation state: in a salt it's usually smaller, and in an alloy it also counts how the atoms share the space.", "Our own script averages the atoms' charges, and gives any maximum of the density on a bond between two like atoms of a non-metal or metalloid to those atoms.", "The values leave out spin–orbit coupling.", "The remaining notes are on the crystal's structure and ground state.", "Without spin–orbit coupling, a narrow gap in r²SCAN+rVV10 of a compound of Sb, Te, Hg or Tl can be too wide as well as too narrow.", "With spin–orbit coupling a gap in r²SCAN+rVV10 is usually too narrow, so it needn't be nearer the real one than the gap without."], "structure": {"cell": {"a": 4.767, "c": 16.871}, "sites": [["Sr", "4e", 0, 0, 0.1654], ["Ca", "4c", 0, 0.5, 0], ["Sb", "4e", 0, 0, 0.3664], ["O", "2a", 0, 0, 0]], "relaxed_in": "r²SCAN+rVV10", "starting_structure": "a calculated one, made by putting other elements into a structure from the Materials Project or the Crystallography Open Database and relaxing it with the learned potential PET-OMat"}, "values": {"mean_charges_e": {"Sr": 1.42, "Ca": 1.41, "Sb": -2.06, "O": -1.55}, "mean_basin_volumes_Å3": {"Sr": 20.9, "Ca": 13.6, "Sb": 52.9, "O": 16.9}}, "ground_state": {"method": "r²SCAN+rVV10", "program": "our DFT code", "energy_above_hull_meV_per_atom": 0, "magnetic_order": "none"}, "run_times": {"this_property": ["Our DFT code, r²SCAN+rVV10 single point with Bader charges (7 atoms, 243 k-points): 13 s on 4 vCPUs (AMD EPYC)."]}}